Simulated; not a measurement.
{"formula": "B4C", "space_group": "Cm", "property": "a dopant's or impurity's charge states, levels and formation energy", "of": {"defect": "interstitial Mo"}, "series": ["Guests between the atoms in B4C (Cm)", "Mo between the atoms in different crystals"], "results": {"r²SCAN": {"method": {"name": "r²SCAN supercell at one k-point, searched from several starting structures in PBEsol, with more supplied afterwards, corrected for its size, and set against HSE06's band edges, with the energies of the states that are stable or nearly so from a larger supercell of 315 atoms", "program": "VASP 6.6.1 for the supercells and the alignment of the band edges, and our DFT code for the host's permittivities, gap in HSE06 and competing phases, with our own scripts for the search, the relaxations and the size correction", "known_error": "As it's run here, against 10 measured levels of interstitials (all in Si or Ge), this method was 0.08 eV off on average, or 7% of the gap (18% at worst), where guessing mid-gap is 27% off. Any that it didn't find in the gap (2) count as at its edge. That passed our mark. As it's run here, against 33 measured levels of 4d and 5d metals on a site (21 in Si or Ge), this method was 0.18 eV off on average, or 14% of the gap (35% at worst), and mostly too high, where guessing mid-gap is 26% off. Any that it didn't find in the gap (5) count as at its edge. That passed our mark. The tests of the method as it's run here weren't blind: the calculation, and our rules for which values count, were refined after results on those cases had been seen, though nothing was fitted to them. Formation energies were checked only for 8 interstitial 3d metals in Si, and were 0.43 eV (16%) from measured ones on average, and mostly too low.", "formation_energies": "They are VASP's, all lowered by 0.10 eV, which is our DFT code's difference from it on single points at a charge of 0, each with its own elements. That is because VASP's PAW files here are lighter. At a charge of −3 the shifted energy still lies about 0.15 eV above our DFT code's."}, "values": {"host_band_gap_in_HSE06_eV": 3.8, "stable_charges": [2, 1, 0, -1, -2, -3], "transition_levels": [{"charges": "+2/+1", "above_valence_band_eV": 1.46, "below_conduction_band_eV": 2.34}, {"charges": "+1/0", "above_valence_band_eV": 1.56, "below_conduction_band_eV": 2.24}, {"charges": "0/-1", "above_valence_band_eV": 2.74, "below_conduction_band_eV": 1.06}, {"charges": "-1/-2", "above_valence_band_eV": 2.94, "below_conduction_band_eV": 0.86}, {"charges": "-2/-3", "above_valence_band_eV": 3.42, "below_conduction_band_eV": 0.38}], "formation_energy_with_fermi_level_at_valence_band_top_eV": {"+3": 5.43, "+2": 5.07, "+1": 6.53, "0": 8.09, "-1": 10.82, "-2": 13.76, "-3": 17.17, "-4": 21.27}, "formation_energy_with_fermi_level_in_mid_gap_eV": 8.09, "growth_for_these_energies": {"favours_the_defect": "most", "chemical_potentials_from_elements_at_0_K_eV": {"Mo": -1.03}, "in_equilibrium_with": ["elemental C", "solid MoB₂ from the Materials Project"]}, "unpaired_electrons": {"+2": 0, "+1": 1, "0": 0, "-1": 1, "-2": 0, "-3": 1}, "capture_of_a_carrier": {"charge_before": 1, "captures": "electron", "zero_phonon_line_eV": 2.24, "relaxation_energy_eV": 0.15, "mean_phonon_energy_meV": 86, "huang_rhys_factor": 1.8, "classical_barrier_to_nonradiative_capture_eV": 7.25, "emission_peak_if_radiative_eV": 2.09, "emission_width_at_300_K_eV": 0.28}}, "bader_charges": {"method": "Bader's partition of r²SCAN's density in our DFT code, on VASP's structures and spins, in units of e. They are usually much smaller than formal charges.", "by_the_cell's_charge": {"+2": {"guest": 1.09, "nearest_neighbours": [{"element": "B", "count": 3, "mean_charge": -0.13, "in_the_perfect_crystal": 0.39}, {"element": "C", "count": 2, "mean_charge": -2.41, "in_the_perfect_crystal": -2.35}]}, "+1": {"guest": 1.02, "nearest_neighbours": [{"element": "B", "count": 9, "mean_charge": 0.36, "in_the_perfect_crystal": 0.66}, {"element": "C", "count": 3, "mean_charge": -2.36, "in_the_perfect_crystal": -2.45}]}, "0": {"guest": 0.86, "nearest_neighbours": [{"element": "B", "count": 9, "mean_charge": 0.39, "in_the_perfect_crystal": 0.66}, {"element": "C", "count": 3, "mean_charge": -2.36, "in_the_perfect_crystal": -2.45}]}, "−1": {"guest": 0.87, "nearest_neighbours": [{"element": "B", "count": 10, "mean_charge": 0.41, "in_the_perfect_crystal": 0.68}, {"element": "C", "count": 3, "mean_charge": -2.43, "in_the_perfect_crystal": -2.45}]}, "−2": {"guest": 1.17, "nearest_neighbours": [{"element": "B", "count": 8, "mean_charge": 0.22, "in_the_perfect_crystal": 0.61}, {"element": "C", "count": 2, "mean_charge": -2.24, "in_the_perfect_crystal": -2.64}]}, "−3": {"guest": 1.16, "nearest_neighbours": [{"element": "B", "count": 8, "mean_charge": 0.22, "in_the_perfect_crystal": 0.61}, {"element": "C", "count": 2, "mean_charge": -2.28, "in_the_perfect_crystal": -2.64}]}}}, "second_code": {"method": "Our DFT code repeated the stable states in r²SCAN as single points on VASP's structures and spins, with its own PAW files and its own energies of the elements. It then searched each for a lower electronic state, with the spin free and the atoms held. The structures, the band edges, any change in a larger supercell and any hydrogen-like estimate are taken from the first calculation, so those aren't checked.", "levels_above_valence_band": {"(+2/+1)": {"VASP_eV": 1.46, "dft_eV": 1.42, "difference_as_percent_of_the_gap": -1.1}, "(+1/0)": {"VASP_eV": 1.56, "dft_eV": 1.54, "difference_as_percent_of_the_gap": -0.3}, "(0/−1)": {"VASP_eV": 2.74, "dft_eV": 2.69, "difference_as_percent_of_the_gap": -1.2}, "(−1/−2)": {"VASP_eV": 2.94, "dft_eV": 2.89, "difference_as_percent_of_the_gap": -1.2}, "(−2/−3)": {"VASP_eV": 3.42, "dft_eV": 3.36, "difference_as_percent_of_the_gap": -1.6}}, "formation_energy_from_the_elements_in_mid_gap": {"VASP_eV": 7.15, "dft_eV": 7.05, "difference_as_percent": -1.4}, "search_by_charge": {"+2": "It found no state more than 0.05 eV lower.", "+1": "It found no state more than 0.05 eV lower.", "0": "It found no state more than 0.05 eV lower.", "−1": "It found no state more than 0.05 eV lower.", "−2": "It found no state more than 0.05 eV lower.", "−3": "It found no state more than 0.05 eV lower."}}, "g0w0": {"method": "Our DFT code ran G₀W₀ from r²SCAN, without spin–orbit coupling, on the host's own cell, with a k-mesh of 4×4×4, and on the defect's closed shells, with the supercell's 120 sites and one k-point. A closed shell's quasiparticle gives the level with the atoms held, and our own code corrects that for the cell's size, taking its charge as a point. VASP's energy of the relaxation that follows is added where an electron leaves, and subtracted where one arrives. A level that takes several electrons at once is the mean of its steps. These levels weren't converged in the cell's size or checked against measurements, and a d or f level can depend strongly on the functional from which G₀W₀ starts.", "host's_gap_eV": 4.06, "levels": {"(+2/+1)": {"r²SCAN's_level_as_percent_of_HSE06's_gap": 38, "G₀W₀'s_level_above_its_valence_band_eV": 1.37, "as_percent_of_its_gap": 34, "steps": [{"from_charge": 2, "to_charge": 1, "G₀W₀'s_level_with_the_atoms_held_eV": 1.89, "r²SCAN's_relaxation_energy_eV": 0.62, "change_in_a_larger_supercell_eV": 0.1}]}, "(+1/0)": {"r²SCAN's_level_as_percent_of_HSE06's_gap": 41, "G₀W₀'s_level_above_its_valence_band_eV": 1.56, "as_percent_of_its_gap": 39, "steps": [{"from_charge": 0, "to_charge": 1, "G₀W₀'s_level_with_the_atoms_held_eV": 1.36, "r²SCAN's_relaxation_energy_eV": 0.14, "change_in_a_larger_supercell_eV": 0.06}]}, "(0/−1)": {"r²SCAN's_level_as_percent_of_HSE06's_gap": 72, "G₀W₀'s_level_above_its_valence_band_eV": 2.76, "as_percent_of_its_gap": 68, "steps": [{"from_charge": 0, "to_charge": -1, "G₀W₀'s_level_with_the_atoms_held_eV": 3.42, "r²SCAN's_relaxation_energy_eV": 0.64, "change_in_a_larger_supercell_eV": -0.02}]}, "(−1/−2)": {"r²SCAN's_level_as_percent_of_HSE06's_gap": 77, "G₀W₀'s_level_above_its_valence_band_eV": 3.03, "as_percent_of_its_gap": 75, "steps": [{"from_charge": -2, "to_charge": -1, "G₀W₀'s_level_with_the_atoms_held_eV": 2.56, "r²SCAN's_relaxation_energy_eV": 0.59, "doubt": "Relaxed from its copy nearest the initial structure, the final state lies 0.10 eV higher in this supercell, so the relaxation energy is unsure by at least that difference.", "change_in_a_larger_supercell_eV": -0.12}]}, "(−2/−3)": {"r²SCAN's_level_as_percent_of_HSE06's_gap": 90, "G₀W₀'s_level_above_its_valence_band_eV": 3.51, "as_percent_of_its_gap": 86, "steps": [{"from_charge": -2, "to_charge": -3, "G₀W₀'s_level_with_the_atoms_held_eV": 3.67, "r²SCAN's_relaxation_energy_eV": 0.17, "change_in_a_larger_supercell_eV": 0.01}]}}}}, "HSE06": {"method": {"name": "HSE06 supercell at one k-point, with the atoms relaxed from where r²SCAN left them after a search in PBEsol, and from the structures that were supplied afterwards, and corrected for its size, with r²SCAN's changes of energy in a larger supercell of 315 atoms", "program": "Our DFT code, after the semilocal runs in VASP 6.6.1, with our own scripts for the search, the relaxations and the size correction", "known_error": "As it's run here, against 9 measured levels of interstitials (all in Si or Ge), this method was 0.13 eV off on average, or 12% of the gap (28% at worst), where guessing mid-gap is 26% off. Any that it didn't find in the gap (2) count as at its edge. That missed our pass mark, since it lacked over a fifth of the levels. It gave no value for 1 more. As it's run here, against 33 measured levels of 4d and 5d metals on a site (21 in Si or Ge), this method was 0.12 eV off on average, or 10% of the gap (32% at worst), and mostly too high, where guessing mid-gap is 26% off. Any that it didn't find in the gap (6) count as at its edge. That passed our mark. The tests of the method as it's run here weren't blind: the calculation, and our rules for which values count, were refined after results on those cases had been seen, though nothing was fitted to them."}, "values": {"host_band_gap_eV": 3.81, "stable_charges": [2, 1, 0, -1, -2, -3], "transition_levels": [{"charges": "+2/+1", "above_valence_band_eV": 1.25, "below_conduction_band_eV": 2.56}, {"charges": "+1/0", "above_valence_band_eV": 1.44, "below_conduction_band_eV": 2.37}, {"charges": "0/-1", "above_valence_band_eV": 2.67, "below_conduction_band_eV": 1.14}, {"charges": "-1/-2", "above_valence_band_eV": 3.01, "below_conduction_band_eV": 0.79}, {"charges": "-2/-3", "above_valence_band_eV": 3.39, "below_conduction_band_eV": 0.42}], "capture_of_a_carrier": {"charge_before": 1, "captures": "electron", "zero_phonon_line_eV": 2.37, "relaxation_energy_eV": 0.15, "mean_phonon_energy_meV": 91, "huang_rhys_factor": 1.6, "classical_barrier_to_nonradiative_capture_eV": 8.49, "emission_peak_if_radiative_eV": 2.22, "emission_width_at_300_K_eV": 0.28}}}, "DD-RSH-CAM": {"method": {"name": "DD-RSH-CAM supercell at one k-point, with the atoms relaxed from where r²SCAN left them after a search in PBEsol, and from the structures that were supplied afterwards, and corrected for its size, with r²SCAN's changes of energy in a larger supercell of 315 atoms", "program": "Our DFT code, after the semilocal runs in VASP 6.6.1, with our own scripts for the search, the relaxations and the size correction", "known_error": "As it's run here, against 9 measured levels of interstitials (all in Si or Ge), this method was 0.23 eV off on average, or 20% of the gap (54% at worst), and mostly too high, where guessing mid-gap is 26% off. Any that it didn't find in the gap (2) count as at its edge. That missed our pass mark, since it lacked over a fifth of the levels. It gave no value for 1 more. As it's run here, against 31 measured levels of 4d and 5d metals on a site (21 in Si or Ge), this method was 0.17 eV off on average, or 13% of the gap (32% at worst), and mostly too high, where guessing mid-gap is 25% off. Any that it didn't find in the gap (6) count as at its edge. That passed our mark. It gave no value for 2 more. The tests of the method as it's run here weren't blind: the calculation, and our rules for which values count, were refined after results on those cases had been seen, though nothing was fitted to them."}, "values": {"host_band_gap_eV": 4.02, "stable_charges": [2, 1, 0, -1, -2, -3], "transition_levels": [{"charges": "+2/+1", "above_valence_band_eV": 1.3, "below_conduction_band_eV": 2.71}, {"charges": "+1/0", "above_valence_band_eV": 1.54, "below_conduction_band_eV": 2.48}, {"charges": "0/-1", "above_valence_band_eV": 2.77, "below_conduction_band_eV": 1.24}, {"charges": "-1/-2", "above_valence_band_eV": 3.12, "below_conduction_band_eV": 0.89}, {"charges": "-2/-3", "above_valence_band_eV": 3.49, "below_conduction_band_eV": 0.52}], "capture_of_a_carrier": {"charge_before": 1, "captures": "electron", "zero_phonon_line_eV": 2.48, "relaxation_energy_eV": 0.15, "mean_phonon_energy_meV": 90, "huang_rhys_factor": 1.6, "classical_barrier_to_nonradiative_capture_eV": 9.36, "emission_peak_if_radiative_eV": 2.33, "emission_width_at_300_K_eV": 0.28}}}}, "agreement": "The functionals r²SCAN, HSE06 and DD-RSH-CAM agree that this defect can turn positive (a donor level) or negative (an acceptor level), and that it is stable at a charge of +2, +1, 0, −1, −2 and −3. A level counts here however deep it is, and needn't dope the crystal. Of the levels that can be compared, (+2/+1) differs most: r²SCAN, HSE06 and DD-RSH-CAM put it 38%, 33% and 32% of the way up their gaps, and differ by 6% of the gap. These results aren't independent: they share the structures that were supplied, the hybrids otherwise start from r²SCAN's structures and spins, or from each other's, and try no other charge, and r²SCAN takes HSE06's band edges.", "formation_energy_from_the_elements_in_mid_gap": {"about": "The guest comes from its element at 0 K, and any atom that it replaces returns to its own, so no compound limits their chemical potentials. The Fermi level is in the middle of HSE06's gap, and each method has its own lowest charge there. The elements have r²SCAN's structures and magnetic orders in each method, but for weak moments and moves worth under 0.05 eV, and any change that r²SCAN found in a larger supercell is added in each, unless the notes on HSE06 say otherwise. Unless it's noted otherwise, the r²SCAN and rev-vdW-DF2 values are VASP's, shifted by our DFT code's difference from it on single points in r²SCAN. The HSE06 value comes from the same code and supercells as its levels, with no dispersion forces. The rev-vdW-DF2 value comes from single points in VASP on r²SCAN's structures and spins, at each charge within 0.5 eV of the lowest in r²SCAN. HSE06's and rev-vdW-DF2's formation energies haven't been checked against measurements. HSE06's value rests on elemental Mo, and a hybrid is poorly suited to a metal with partly filled d bands.", "r²SCAN": {"program": "VASP, shifted towards our DFT code", "charge": 0, "energy_eV": 7.05}, "HSE06": {"program": "our DFT code", "charge": 0, "energy_eV": 6.79, "by_charge_with_fermi_level_at_valence_band_top_eV": {"+2": 4.1, "+1": 5.35, "0": 6.79, "−1": 9.45, "−2": 12.47, "−3": 15.86}}, "rev-vdW-DF2": {"program": "VASP, shifted towards our DFT code", "charge": 0, "energy_eV": 6.64}, "agreement": {"on_the_sign": "they agree", "spread_eV": 0.41, "spread_as_percent_of_the_mean_size": 6}}, "explaining_quantities": {"about": "These are for the first supercell, and the charges that came out stable, except those whose energy is only an estimate. Each functional relaxes from the last one's structure, and stops once it's predicted to gain under 8 meV more (16 in r²SCAN, after its first step), so distances may be a few hundredths of an Å off its own minimum, or still the last one's. One k-point can split bonds that should be equal, by as much as 6% for a soft centre in a narrow gap, and so a splitting of that size doesn't show a real distortion. A guest's move off its site may be false too. Orbitals are Kohn–Sham ones at the supercell's one k-point, which misses the band edges, and count from that functional's own valence-band top with no correction for the cell's charge, so they aren't transition levels. The nearest atoms needn't all be bonded.", "host_band_edges_on_r²SCAN's_structure_with_the_mean_potentials_aligned": {"r²SCAN": {"valence_band_top_eV": 0.0, "conduction_band_bottom_eV": 3.24}, "HSE06": {"valence_band_top_eV": -0.43, "conduction_band_bottom_eV": 3.37}}, "host_static_permittivity_in_r²SCAN_principal_values": [7.3, 8.0, 8.2], "r²SCAN": {"moments_and_shares": "within VASP's atomic spheres", "by_charge": {"+2": {"nearest_atoms_Å": {"B": [1.94, 1.94, 2.35, 2.37, 2.38], "C": [1.94, 2.22]}, "largest_move_of_a_host_atom_Å": 0.57, "the_cell's_moment_μB": 0, "highest_filled_orbital": {"eV": 0.15, "percent_on_the_guest": 25}, "lowest_empty_orbital": {"eV": 2.09, "percent_on_the_guest": 57}}, "+1": {"nearest_atoms_Å": {"B": [1.94, 2.13, 2.14, 2.21, 2.24, 2.3, 2.31, 2.31, 2.36], "C": [2.02, 2.22, 2.36]}, "largest_move_of_a_host_atom_Å": 0.43, "the_cell's_moment_μB": 1, "moment_on_the_guest_μB": 0.63, "highest_filled_orbital": {"eV": 0.64, "percent_on_the_guest": 40}, "lowest_empty_orbital": {"eV": 1.38, "percent_on_the_guest": 58}}, "0": {"nearest_atoms_Å": {"B": [1.95, 2.06, 2.13, 2.21, 2.23, 2.27, 2.28, 2.32, 2.35], "C": [2.02, 2.23, 2.34]}, "largest_move_of_a_host_atom_Å": 0.43, "the_cell's_moment_μB": 0, "highest_filled_orbital": {"eV": 1.21, "percent_on_the_guest": 56}, "lowest_empty_orbital": {"eV": 2.67, "percent_on_the_guest": 39}}, "-1": {"nearest_atoms_Å": {"B": [1.97, 2.04, 2.15, 2.16, 2.24, 2.27, 2.28, 2.33, 2.35], "C": [2.1, 2.28, 2.3]}, "largest_move_of_a_host_atom_Å": 0.76, "the_cell's_moment_μB": 1, "moment_on_the_guest_μB": 0.34, "highest_filled_orbital": {"eV": 1.75, "percent_on_the_guest": 37}, "lowest_empty_orbital": {"eV": 2.2, "percent_on_the_guest": 34}}, "-2": {"nearest_atoms_Å": {"C": [2.05, 2.09], "B": [2.13, 2.18, 2.19, 2.22, 2.24, 2.27, 2.32, 2.46]}, "largest_move_of_a_host_atom_Å": 2.16, "the_cell's_moment_μB": 0, "highest_filled_orbital": {"eV": 1.43, "percent_on_the_guest": 48}, "lowest_empty_orbital": {"eV": 2.11, "percent_on_the_guest": 42}}, "-3": {"nearest_atoms_Å": {"C": [2.06, 2.08], "B": [2.15, 2.17, 2.19, 2.21, 2.22, 2.22, 2.32, 2.51]}, "largest_move_of_a_host_atom_Å": 2.22, "the_cell's_moment_μB": 1, "moment_on_the_guest_μB": 0.59, "highest_filled_orbital": {"eV": 1.79, "percent_on_the_guest": 44}, "lowest_empty_orbital": {"eV": 2.38, "percent_on_the_guest": 38}}}}, "HSE06": {"moments_and_shares": "Hirshfeld's and Voronoi's, in our DFT code", "by_charge": {"+2": {"nearest_atoms_Å": {"B": [1.93, 1.93, 2.35, 2.36, 2.37], "C": [1.93, 2.22]}, "largest_move_of_a_host_atom_Å": 0.57, "the_cell's_moment_μB": 0, "highest_filled_orbital": {"eV": 0.12, "percent_on_the_guest": 14}, "lowest_empty_orbital": {"eV": 2.78, "percent_on_the_guest": 37}}, "+1": {"nearest_atoms_Å": {"B": [1.95, 2.12, 2.13, 2.2, 2.25, 2.3, 2.3, 2.32, 2.35], "C": [2.01, 2.21, 2.34]}, "largest_move_of_a_host_atom_Å": 0.43, "the_cell's_moment_μB": 1, "moment_on_the_guest_μB": 0.57, "highest_filled_orbital": {"eV": 0.61, "percent_on_the_guest": 22}, "lowest_empty_orbital": {"eV": 2.01, "percent_on_the_guest": 37}}, "0": {"nearest_atoms_Å": {"B": [1.95, 2.05, 2.13, 2.2, 2.23, 2.28, 2.28, 2.33, 2.34], "C": [2.0, 2.22, 2.33]}, "largest_move_of_a_host_atom_Å": 0.43, "the_cell's_moment_μB": 0, "highest_filled_orbital": {"eV": 1.2, "percent_on_the_guest": 37}, "lowest_empty_orbital": {"eV": 3.31, "percent_on_the_guest": 21}}, "-1": {"nearest_atoms_Å": {"B": [1.97, 2.03, 2.15, 2.16, 2.25, 2.27, 2.28, 2.33, 2.34], "C": [2.09, 2.26, 2.28]}, "largest_move_of_a_host_atom_Å": 0.75, "the_cell's_moment_μB": 1, "moment_on_the_guest_μB": 0.32, "highest_filled_orbital": {"eV": 1.87, "percent_on_the_guest": 22}, "lowest_empty_orbital": {"eV": 2.81, "percent_on_the_guest": 19}}, "-2": {"nearest_atoms_Å": {"B": [1.96, 2.06, 2.13, 2.18, 2.26, 2.26, 2.3, 2.3, 2.34], "C": [2.11, 2.23, 2.32]}, "largest_move_of_a_host_atom_Å": 0.72, "the_cell's_moment_μB": 0, "highest_filled_orbital": {"eV": 1.44, "percent_on_the_guest": 31}, "lowest_empty_orbital": {"eV": 3.25, "percent_on_the_guest": 7}}, "-3": {"nearest_atoms_Å": {"C": [2.07, 2.08], "B": [2.16, 2.18, 2.2, 2.21, 2.21, 2.21, 2.3, 2.51]}, "largest_move_of_a_host_atom_Å": 2.22, "the_cell's_moment_μB": 1, "moment_on_the_guest_μB": 0.62, "highest_filled_orbital": {"eV": 1.88, "percent_on_the_guest": 27}, "lowest_empty_orbital": {"eV": 2.98, "percent_on_the_guest": 18}}}}, "DD-RSH-CAM": {"moments_and_shares": "Hirshfeld's and Voronoi's, in our DFT code", "by_charge": {"+2": {"nearest_atoms_Å": {"B": [1.93, 1.93, 2.35, 2.36, 2.37], "C": [1.93, 2.22]}, "largest_move_of_a_host_atom_Å": 0.57, "the_cell's_moment_μB": 0, "highest_filled_orbital": {"eV": 0.08, "percent_on_the_guest": 14}, "lowest_empty_orbital": {"eV": 3.03, "percent_on_the_guest": 35}}, "+1": {"nearest_atoms_Å": {"B": [1.95, 2.12, 2.13, 2.2, 2.24, 2.3, 2.3, 2.32, 2.35], "C": [2.01, 2.21, 2.34]}, "largest_move_of_a_host_atom_Å": 0.43, "the_cell's_moment_μB": 1, "moment_on_the_guest_μB": 0.58, "highest_filled_orbital": {"eV": 0.58, "percent_on_the_guest": 22}, "lowest_empty_orbital": {"eV": 2.27, "percent_on_the_guest": 35}}, "0": {"nearest_atoms_Å": {"B": [1.95, 2.05, 2.13, 2.2, 2.23, 2.28, 2.28, 2.33, 2.34], "C": [2.0, 2.22, 2.33]}, "largest_move_of_a_host_atom_Å": 0.43, "the_cell's_moment_μB": 0, "highest_filled_orbital": {"eV": 1.13, "percent_on_the_guest": 37}, "lowest_empty_orbital": {"eV": 3.53, "percent_on_the_guest": 20}}, "-1": {"nearest_atoms_Å": {"B": [1.97, 2.03, 2.15, 2.16, 2.24, 2.26, 2.28, 2.33, 2.34], "C": [2.09, 2.26, 2.28]}, "largest_move_of_a_host_atom_Å": 0.75, "the_cell's_moment_μB": 1, "moment_on_the_guest_μB": 0.33, "highest_filled_orbital": {"eV": 1.82, "percent_on_the_guest": 22}, "lowest_empty_orbital": {"eV": 3.03, "percent_on_the_guest": 18}}, "-2": {"nearest_atoms_Å": {"B": [1.96, 2.05, 2.13, 2.18, 2.26, 2.26, 2.29, 2.3, 2.34], "C": [2.11, 2.23, 2.32]}, "largest_move_of_a_host_atom_Å": 0.72, "the_cell's_moment_μB": 0, "highest_filled_orbital": {"eV": 1.39, "percent_on_the_guest": 30}, "lowest_empty_orbital": {"eV": 3.48, "percent_on_the_guest": 7}}, "-3": {"nearest_atoms_Å": {"C": [2.07, 2.09], "B": [2.16, 2.18, 2.2, 2.2, 2.21, 2.21, 2.3, 2.51]}, "largest_move_of_a_host_atom_Å": 2.22, "the_cell's_moment_μB": 1, "moment_on_the_guest_μB": 0.7, "highest_filled_orbital": {"eV": 1.87, "percent_on_the_guest": 24}, "lowest_empty_orbital": {"eV": 3.23, "percent_on_the_guest": 18}}}}}, "structure": {"host": {"relaxed_in": "r²SCAN", "relaxed_by": "our DFT code", "cell": {"a": 8.752, "b": 5.594, "c": 5.045, "beta": 118.81}, "sites": [["B", "2a", 0, 0, 0], ["B", "2a", 0.1853, 0, 0.6569], ["B", "2a", 0.3835, 0, 0.6313], ["B", "2a", 0.694, 0, 0.8085], ["B", "4b", 0.0249, 0.1624, 0.324], ["B", "4b", 0.1327, 0.2567, 0.1186], ["B", "4b", 0.251, 0.2543, 0.5142], ["B", "4b", 0.3567, 0.1609, 0.3041], ["C", "2a", 0.1965, 0, 0.9944], ["C", "2a", 0.5729, 0, 0.9234], ["C", "2a", 0.8176, 0, 0.701]], "starting_structure": "a calculated one from the Alexandria database"}, "defect_in_r²SCAN": {"supercell_vectors_Å": [[-4.862, 0.0, 8.841], [-8.752, -5.594, 0.0], [8.752, -5.594, 0.0]], "the_16_nearest_atoms_from_the_guest_by_charge_Å": {"+2": [["B", -0.76, 1.37, 1.14], ["B", -0.76, -1.36, 1.15], ["C", -1.69, 0.0, -0.95], ["C", 2.05, 0.0, -0.85], ["B", -0.75, 0.0, -2.23], ["B", 0.79, -2.01, 0.98], ["B", 0.79, 2.02, 0.98], ["B", 1.14, 0.0, -2.21], ["B", -1.18, 0.01, 2.23], ["B", -2.11, -1.44, -0.04], ["B", -2.12, 1.45, -0.04], ["B", 2.18, -1.41, 0.02], ["B", 2.18, 1.41, 0.02], ["B", 0.27, -1.44, -2.73], ["B", 0.27, 1.45, -2.73], ["B", 1.3, -2.84, -0.54]], "+1": [["B", -0.82, -0.22, 1.75], ["C", -1.66, 1.11, -0.29], ["B", 0.7, -1.17, 1.64], ["B", -1.05, -1.71, -0.72], ["B", -0.95, 1.04, -1.7], ["C", 2.02, 0.85, -0.34], ["B", 1.11, 0.9, -1.73], ["B", 2.15, -0.56, 0.58], ["B", 0.19, -0.58, -2.23], ["B", -0.81, 1.7, 1.34], ["B", 1.23, -2.01, 0.02], ["C", 0.3, -1.94, -1.32], ["B", -2.28, -0.61, 0.54], ["B", 2.08, 2.23, 0.52], ["B", 0.61, 2.73, 1.43], ["C", -2.43, -1.96, -0.33]], "0": [["B", -0.81, -0.18, 1.76], ["C", -1.64, 1.14, -0.27], ["B", -1.04, -1.66, -0.65], ["B", 0.68, -1.15, 1.66], ["B", -0.95, 1.06, -1.68], ["B", 1.09, 0.94, -1.7], ["C", 2.02, 0.89, -0.32], ["B", 2.13, -0.52, 0.6], ["B", 0.18, -0.55, -2.2], ["B", 1.21, -1.98, 0.04], ["C", 0.29, -1.92, -1.3], ["B", -0.82, 1.73, 1.36], ["B", -2.28, -0.58, 0.55], ["B", 2.08, 2.26, 0.54], ["C", -2.43, -1.94, -0.31], ["B", 0.6, 2.76, 1.45]], "-1": [["B", -0.8, -0.18, 1.79], ["B", -1.07, -1.63, -0.6], ["C", -1.36, 1.58, -0.25], ["B", 0.69, -1.12, 1.7], ["B", -0.76, 1.11, -1.68], ["B", 1.15, 0.95, -1.68], ["B", 0.26, -0.56, -2.18], ["C", 2.06, 0.91, -0.29], ["B", 2.13, -0.49, 0.62], ["C", 0.3, -1.9, -1.25], ["B", 1.23, -1.98, 0.07], ["B", -0.72, 1.73, 1.42], ["B", -2.21, -0.67, 0.65], ["B", -3.0, 0.91, 0.03], ["C", -2.42, -2.01, -0.21], ["B", 2.12, 2.27, 0.59]], "-2": [["C", 1.94, 0.5, 0.42], ["C", -1.24, 0.52, 1.59], ["B", 1.93, -0.81, -0.37], ["B", -0.09, -1.61, 1.47], ["B", -0.19, -1.58, -1.51], ["B", -1.53, -0.56, -1.5], ["B", -2.15, 0.51, 0.35], ["B", 0.67, -2.17, 0.06], ["B", -1.45, 1.33, -1.22], ["B", 1.61, 1.83, -0.3], ["B", 0.01, 2.32, -1.13], ["B", 1.47, -0.91, -2.1], ["B", -1.14, -0.76, 2.43], ["B", -2.89, -0.97, -0.34], ["B", 1.48, 1.83, -2.07], ["B", -0.97, 1.83, 2.36]], "-3": [["C", 1.94, 0.54, 0.41], ["C", -1.2, 0.6, 1.59], ["B", 1.97, -0.75, -0.43], ["B", -0.02, -1.63, 1.43], ["B", 0.75, -2.06, -0.02], ["B", -0.14, -1.54, -1.58], ["B", -1.47, -0.53, -1.57], ["B", -2.11, 0.59, 0.36], ["B", -1.41, 1.37, -1.23], ["B", 1.64, 1.87, -0.33], ["B", 0.05, 2.36, -1.15], ["B", -1.05, -0.72, 2.37], ["B", 1.49, -0.84, -2.13], ["B", -2.81, -0.91, -0.35], ["B", -0.95, 1.89, 2.35], ["B", 2.55, 0.52, 1.8]]}}}, "notes": {"on all the methods": ["Charges from +6 to −4 were calculated, in a supercell of 120 atoms whose images lie 10.1 Å apart. There, at one mean-value k-point, away from Γ, VASP relaxed 215 defect structures with PBEsol, and then, with r²SCAN, the best at each charge that the defect held. A relaxation stops, often at its first step in the second functional, once it is predicted to gain under 4 meV more in the first or 8 meV in the second (16 after its first step), and that gain is counted. One that runs out of steps may have up to 50 meV left. The size correction (after Kumagai and Oba) uses a static permittivity of 7.3 to 8.2 by axis. Of the structures in PBEsol, 108 began from random places, at charges of +4, +3, +2, +1, 0, −1, −2, −3 and −4. Where PBEsol left other forms near the best there, the lowest few were relaxed in r²SCAN too. Last, six in PBEsol began from the best structure of a nearby charge. That stage, with its finds carried to nearby charges, lowered the first supercell's own state by 0.26 eV at +3 and 0.57 eV at +2. After all that, three more structures were supplied, since other runs of ours suggested a lower state or a further stable charge. At −2, −3 and −4 there were three that we had reached by relaxations, at this charge or others, from a starting structure with the guest in a host atom's place and that atom beside it. Each was relaxed in r²SCAN in the first supercell and, if it was sound there, in the larger one, which decides. That lowered r²SCAN's own state by 0.20 eV at −2, 0.71 eV at −3 and 0.78 eV at −4. Each form that we had reached so was also tried in PBEsol at any nearby charge where it seemed promising, and only the best were supplied.", "But for what was supplied, only its likeliest places and some random ones were calculated, so a lower one may have been missed.", "A guest that takes a host atom's site, and leaves that atom between the others, can count as this defect too, but the search often misses such forms. The values aren't compared with those of the two as separate defects, which may cost less.", "Only the nearest neighbours are listed, so longer bonds may be left out.", "Every value leaves out spin–orbit coupling, which in r²SCAN hardly changes the host's gap.", "The host was relaxed with its symmetry kept. On a coarser k-mesh that both codes took, VASP's gap with the supercell's PAW files differs from our DFT code's in HSE06 by −0.003 eV (−0.1%), and in DD-RSH-CAM by −0.001 eV (+0.0%).", "DD-RSH-CAM's share of exact exchange comes from the electronic permittivity in r²SCAN, and wasn't made self-consistent. Fitted to the screening in the random-phase approximation on r²SCAN's bands, its inverse range is 1.51 Å⁻¹.", "The search can still miss a lower structure. In 91 settled defects of a random sample, twelve further random starting structures at each charge that they held lowered the least energy at some Fermi level by over 0.1 eV in 11, in r²SCAN's first supercell. The median of those falls was 0.4 eV (17% of the gap), and the largest 1.9 eV. Counting unstable charges too, 27 of 424 states fell by over 0.1 eV. This record's values include no such further random structures.", "At a charge of +3, the stage with random starts replaced the search's earlier state, for a gain of under 0.5 eV. That earlier state didn't go on to any larger supercell or hybrid, where it could be the lower. ", "To scale any error here, 0.1 eV is 2.6% of this crystal's gap in HSE06. The tests and other runs of ours that the methods' notes cite mostly used earlier builds of the programs."], "on r²SCAN": ["Aligned by the mean electrostatic potential, HSE06's valence-band top lies 0.43 eV below r²SCAN's, and its conduction-band bottom 0.13 eV above r²SCAN's, whose gap is 3.24 eV with the supercell's settings. Unless it is said below, a deep level stays put while those edges move, so its depth changes by that edge's shift.", "With r²SCAN, VASP also relaxed the states that are stable or nearly so in a larger supercell, of 315 atoms whose images lie 13.3 Å apart, and corrected them likewise. That changed their energies by −0.10 eV at +3, −0.18 eV at +2, −0.08 eV at +1, −0.02 eV at 0, −0.03 eV at −1, −0.15 eV at −2, −0.15 eV at −3 and −0.10 eV at −4. The results include those changes, while the structures and the relaxation that follows a capture are the first cell's. Any other charge takes the change of the nearest one that was repeated. Counting from the valence-band top, the first cell alone gave (+2/+1) at 1.36 eV; (+1/0) at 1.49 eV; (0/−1) at 2.75 eV; (−1/−2) at 3.06 eV; (−2/−3) at 3.41 eV. A still larger cell might move (−1/−2) by up to as much again, either way.", "At a charge of +2, it has 3 B at 1.94 to 2.35 Å and 2 C at 1.94 to 2.22 Å. At a charge of +1, with one unpaired electron and 66% of the atoms' spin on one Mo, it has 9 B at 1.94 to 2.36 Å and 3 C at 2.02 to 2.36 Å. At a charge of 0, it has 9 B at 1.95 to 2.35 Å and 3 C at 2.02 to 2.34 Å. At a charge of −1, with one unpaired electron and 42% of the atoms' spin on one Mo, it has 10 B at 1.97 to 2.40 Å and 3 C at 2.10 to 2.30 Å, and one C atom has moved 0.8 Å off its site. At a charge of −2, it has 2 C at 2.05 to 2.09 Å and 8 B at 2.13 to 2.46 Å, and one B atom has moved 2.2 Å off its site.", "From its element at 0 K, whatever else that would form, it costs 1.03 eV less.", "At a charge of +1 the defect can capture an electron from the conduction-band bottom, which frees 2.24 eV. The atoms then move, by 0.5 amu^½ Å in mass-weighted distance, and give 0.15 eV to phonons, so the emission peaks at 2.09 eV. Of that relaxation, 0.04 eV is the correction for the cell's size, mostly for the ions' polarisation beyond it. The motion and its forces are only those within the cell. By the forces that set off that motion, the phonons' mean energy is 86 meV, and so the Huang–Rhys factor is 1.8. That makes the band 0.27 eV wide at half its height in the cold, and 0.28 eV at 300 K. The two states' parabolas cross 7.2 eV up, which is the classical barrier to capture without light. Any error in HSE06's gap passes into these energies. Stiff modes rule the phonons' mean energy, so the Huang–Rhys factor is a lower bound. This isn't the light of a transition within Mo's own d or f shells, which wasn't calculated. In our tests of an earlier version of this method in GaN, emission peaks were 0.15 to 0.9 eV too low, or 4 to 26% of its gap.", "Where Mo has a partly filled d or f shell, its levels are less sure, since r²SCAN misplaces such a shell.", "With the Fermi level at the valence-band top, the formation energy is 8.26 eV at a charge of +6, 6.96 eV at +5 and 6.09 eV at +4. By these runs those charges are never stable, and in a larger cell the defect may not keep them.", "The size correction reaches 3.1 eV in the first supercell, so the energy at a charge of +3, +2 and −4 is less sure. The charges +1 and −1 are stable by 0.10 eV at most, which is within this method's error, so they may not all be stable. Its structure at a charge of −3 isn't described here, and may differ by bonds that are broken or made. HSE06 often makes so wide a gap too narrow, by a few tenths of an eV or, in the widest, by over 2 eV, so levels may lie further from one edge or both than is given, and one just inside the true gap may be missed. The edges' error also passes into the formation energies of charged states, and of those with a shallow or localised carrier.", "The chemical potentials rest on energies at 0 K in r²SCAN, by our DFT code, of the elements, the host and any competing phases, each relaxed within its symmetry and searched for lower magnetic states in small cells. Those phases were picked from lists of known and predicted crystals by earlier calculations and learned potentials' estimates, so one may have been missed. Unmeasured cells that seem to be only the host with a little of the guest weren't counted."], "on HSE06": ["Our DFT code then relaxed the perfect cell and 15 of the defect's structures in HSE06, on the same lattice. The perfect cell's atoms hardly moved. The valence-band top and the gap of 3.81 eV are HSE06's by our DFT code for the crystal's own cell, whose atoms were relaxed likewise, but on a k-mesh and with its symmetry kept. That widened the gap by 0.01 eV.", "At each structure's end our DFT code searched for a lower electronic state, with the net spin free. The atoms were held in that search, so it can miss a state that is lower only once they have moved. For the states that count it found none more than 0.03 eV lower.", "Last, this hybrid relaxed the defect straight from each supplied structure. At −3 and −4 that gave the state that counts, whose gain on relaxing is from there. At −2 that gave no clearly lower state that is counted.", "With r²SCAN, VASP also relaxed the states that are stable or nearly so in a larger supercell, of 315 atoms whose images lie 13.3 Å apart, and corrected them likewise. That changed their energies by −0.10 eV at +3, −0.18 eV at +2, −0.08 eV at +1, −0.02 eV at 0, −0.03 eV at −1, −0.15 eV at −2, −0.15 eV at −3 and −0.10 eV at −4. HSE06 wasn't run in that cell, and its energies at those charges are given the same changes. A still larger cell might move a level by up to as much again, either way. Any other charge takes the change of the nearest one that was repeated. But the hybrid's state takes −0.01 eV at −2 instead, which is r²SCAN's change for another of its structures or spins.", "As the Fermi level rises through the gap, the defect's charge goes from +2 to +1, then 0, then −1, then −2, then −3. (+2/+1) lies 1.25 eV above the valence-band top and 2.56 eV below the conduction-band bottom. (+1/0) lies 1.44 eV above the valence-band top and 2.37 eV below the conduction-band bottom. (0/−1) lies 2.67 eV above the valence-band top and 1.14 eV below the conduction-band bottom. (−1/−2) lies 3.01 eV above the valence-band top and 0.79 eV below the conduction-band bottom. (−2/−3) lies 3.39 eV above the valence-band top and 0.42 eV below the conduction-band bottom.", "Counting from the valence-band top, the study from r²SCAN's energies, in HSE06's gap of 3.80 eV on r²SCAN's structure, has (+2/+1) at 1.46 eV; (+1/0) at 1.56 eV; (0/−1) at 2.74 eV; (−1/−2) at 2.94 eV; (−2/−3) at 3.42 eV.", "At a charge of +2, it has 3 B at 1.93 to 2.35 Å and 2 C at 1.93 to 2.22 Å. At a charge of +1, with one unpaired electron and 57% of the atoms' spin on one Mo, it has 9 B at 1.95 to 2.35 Å and 3 C at 2.01 to 2.34 Å. At a charge of 0, it has 9 B at 1.95 to 2.34 Å and 3 C at 2.00 to 2.33 Å. At a charge of −1, with one unpaired electron and 32% of the atoms' spin on one Mo, it has 10 B at 1.97 to 2.40 Å and 3 C at 2.09 to 2.28 Å, and one C atom has moved 0.7 Å off its site. At a charge of −2, it has 9 B at 1.96 to 2.34 Å and 3 C at 2.11 to 2.32 Å, and one C atom has moved 0.7 Å off its site.", "At a charge of −4 it can rearrange, but the best such structure that was found misses being stable by 0.21 eV where it comes nearest: it has 2 C at 2.07 to 2.10 Å and 7 B at 2.13 to 2.32 Å, and one B atom has moved 2.2 Å off its site.", "The defect's own relaxation in HSE06 gained 0.04 eV at +6, 0.03 eV at +5, 0.03 eV at +4, 0.02 eV at +3, 0.01 eV at +2, 0.02 eV at +1, 0.02 eV at 0, 0.02 eV at −1, 0.02 eV at −2, 0.02 eV at −3 and 0.02 eV at −4.", "At a charge of +1 the defect can capture an electron from the conduction-band bottom, which frees 2.37 eV. The atoms then move, by 0.4 amu^½ Å in mass-weighted distance, and give 0.15 eV to phonons, so the emission peaks at 2.22 eV. Of that relaxation, 0.04 eV is the correction for the cell's size, mostly for the ions' polarisation beyond it. The motion and its forces are only those within the cell. By the forces that set off that motion, the phonons' mean energy is 91 meV, and so the Huang–Rhys factor is 1.6. That makes the band 0.27 eV wide at half its height in the cold, and 0.28 eV at 300 K. The two states' parabolas cross 8.5 eV up, which is the classical barrier to capture without light. Any error in HSE06's gap passes into these energies. Stiff modes rule the phonons' mean energy, so the Huang–Rhys factor is a lower bound. This isn't the light of a transition within Mo's own d or f shells, which wasn't calculated. This hybrid's light, as it's calculated here, wasn't checked against measurement.", "Where Mo has a partly filled d or f shell, its levels are less sure, since its starting structures and spins come mostly from semilocal functionals, and a hybrid too can misplace such a shell.", "The charge +1 is stable by only 0.09 eV, which is within this method's error, so it may not be stable at all. HSE06 often makes so wide a gap too narrow, by a few tenths of an eV or, in the widest, by over 2 eV, so levels may lie further from one edge or both than is given, and one just inside the true gap may be missed."], "on DD-RSH-CAM": ["Our DFT code then relaxed the perfect cell and 15 of the defect's structures in DD-RSH-CAM, on the same lattice. The perfect cell's atoms hardly moved. The valence-band top and the gap of 4.02 eV are DD-RSH-CAM's by our DFT code for the crystal's own cell, whose atoms were relaxed likewise, but on a k-mesh and with its symmetry kept. That narrowed the gap by 0.01 eV. DD-RSH-CAM's share of exact exchange falls from 100% at short range to 15% at long range, which is the inverse of the crystal's electronic permittivity, and is half way between at 0.3 Å.", "At each structure's end our DFT code searched for a lower electronic state, with the net spin free. The atoms were held in that search, so it can miss a state that is lower only once they have moved. For the states that count it found none more than 0.03 eV lower.", "Last, this hybrid relaxed the defect straight from each supplied structure. At −3 and −4 that gave the state that counts, whose gain on relaxing is from there. At −2 that gave no clearly lower state that is counted.", "With r²SCAN, VASP also relaxed the states that are stable or nearly so in a larger supercell, of 315 atoms whose images lie 13.3 Å apart, and corrected them likewise. That changed their energies by −0.10 eV at +3, −0.18 eV at +2, −0.08 eV at +1, −0.02 eV at 0, −0.03 eV at −1, −0.15 eV at −2, −0.15 eV at −3 and −0.10 eV at −4. DD-RSH-CAM wasn't run in that cell, and its energies at those charges are given the same changes. A still larger cell might move a level by up to as much again, either way. Any other charge takes the change of the nearest one that was repeated. But the hybrid's state takes −0.01 eV at −2 instead, which is r²SCAN's change for another of its structures or spins.", "As the Fermi level rises through the gap, the defect's charge goes from +2 to +1, then 0, then −1, then −2, then −3. (+2/+1) lies 1.30 eV above the valence-band top and 2.71 eV below the conduction-band bottom. (+1/0) lies 1.54 eV above the valence-band top and 2.48 eV below the conduction-band bottom. (0/−1) lies 2.77 eV above the valence-band top and 1.24 eV below the conduction-band bottom. (−1/−2) lies 3.12 eV above the valence-band top and 0.89 eV below the conduction-band bottom. (−2/−3) lies 3.49 eV above the valence-band top and 0.52 eV below the conduction-band bottom.", "Counting from the valence-band top, the study from r²SCAN's energies, in HSE06's gap of 3.8 eV, has (+2/+1) at 1.46 eV; (+1/0) at 1.56 eV; (0/−1) at 2.74 eV; (−1/−2) at 2.94 eV; (−2/−3) at 3.42 eV. That puts (+2/+1) 2.34 eV, (+1/0) 2.24 eV, (0/−1) 1.06 eV, (−1/−2) 0.86 eV and (−2/−3) 0.38 eV below HSE06's conduction-band bottom.", "At a charge of +2, it has 2 B at 1.93 Å and 2 C at 1.93 to 2.22 Å. At a charge of +1, with one unpaired electron and 58% of the atoms' spin on one Mo, it has 9 B at 1.95 to 2.35 Å and 3 C at 2.01 to 2.34 Å. At a charge of 0, it has 9 B at 1.95 to 2.34 Å and 3 C at 2.00 to 2.33 Å. At a charge of −1, with one unpaired electron and 33% of the atoms' spin on one Mo, it has 10 B at 1.97 to 2.40 Å and 3 C at 2.09 to 2.28 Å, and one C atom has moved 0.7 Å off its site. At a charge of −2, it has 9 B at 1.96 to 2.34 Å and 3 C at 2.11 to 2.32 Å, and one C atom has moved 0.7 Å off its site.", "At a charge of −4 it can rearrange, but the best such structure that was found misses being stable by 0.13 eV where it comes nearest: it has 2 C at 2.07 to 2.10 Å and 7 B at 2.13 to 2.32 Å, and one B atom has moved 2.2 Å off its site.", "The defect's own relaxation in DD-RSH-CAM gained 0.04 eV at +6, 0.03 eV at +5, 0.03 eV at +4, 0.02 eV at +3, 0.01 eV at +2, 0.02 eV at +1, 0.02 eV at 0, 0.02 eV at −1, 0.02 eV at −2, 0.02 eV at −3 and 0.02 eV at −4.", "At a charge of +1 the defect can capture an electron from the conduction-band bottom, which frees 2.48 eV. The atoms then move, by 0.4 amu^½ Å in mass-weighted distance, and give 0.15 eV to phonons, so the emission peaks at 2.33 eV. Of that relaxation, 0.04 eV is the correction for the cell's size, mostly for the ions' polarisation beyond it. The motion and its forces are only those within the cell. By the forces that set off that motion, the phonons' mean energy is 90 meV, and so the Huang–Rhys factor is 1.6. That makes the band 0.27 eV wide at half its height in the cold, and 0.28 eV at 300 K. The two states' parabolas cross 9.4 eV up, which is the classical barrier to capture without light. Any error in DD-RSH-CAM's gap passes into these energies. Stiff modes rule the phonons' mean energy, so the Huang–Rhys factor is a lower bound. This isn't the light of a transition within Mo's own d or f shells, which wasn't calculated. This hybrid's light, as it's calculated here, wasn't checked against measurement.", "Where Mo has a partly filled d or f shell, its levels are less sure, since its starting structures and spins come mostly from semilocal functionals, and a hybrid too can misplace such a shell."]}, "run_times": ["HSE06 single point, with a search for lower states, in our DFT code, 2 runs (120 to 121 atoms): 66 to 161 s each on 8 vCPUs (AMD EPYC).", "HSE06 relaxation, with a search for lower states, in our DFT code, 13 runs (120 to 121 atoms): 82 to 1,067 s each on 8 vCPUs (AMD EPYC, Intel Xeon).", "HSE06 band edges of the host in our DFT code (15 atoms): 17 s on 16 vCPUs (AMD EPYC).", "HSE06 relaxation of the host's own cell in our DFT code (15 atoms): 28 s on 8 vCPUs (AMD EPYC).", "HSE06 band edges of the host in our DFT code (15 atoms): 174 s on 8 vCPUs (Intel Xeon).", "DD-RSH-CAM single point, with a search for lower states, in our DFT code, 2 runs (120 to 121 atoms): 155 to 174 s each on 8 vCPUs (AMD EPYC, Intel Xeon).", "DD-RSH-CAM relaxation, with a search for lower states, in our DFT code, 13 runs (120 to 121 atoms): 95 to 1,044 s each on 8 vCPUs (AMD EPYC, Intel Xeon).", "DD-RSH-CAM band edges of the host in our DFT code (15 atoms): 22 s on 16 vCPUs (AMD EPYC).", "DD-RSH-CAM relaxation of the host's own cell in our DFT code (15 atoms): 44 s on 8 vCPUs (AMD EPYC).", "DD-RSH-CAM band edges of the host in our DFT code (15 atoms): 63 s on 8 vCPUs (AMD EPYC).", "HSE06 relaxation, with a search for lower states, in our DFT code, 3 runs (121 atoms): 16 to 21 s each on one H100.", "DD-RSH-CAM relaxation, with a search for lower states, in our DFT code, 3 runs (121 atoms): 30 to 66 s each on one H100.", "HSE06 single point of a reference in our DFT code (1 atoms): 22 s on 8 vCPUs (AMD EPYC).", "r²SCAN single point, with a search for lower states, in our DFT code, 7 runs (120 to 121 atoms): 54 to 139 s each on 8 vCPUs (AMD EPYC, AMD EPYC 9755, Intel Xeon).", "r²SCAN single point of a reference in our DFT code (1 atoms): 4 s on 8 vCPUs (AMD EPYC).", "G₀W₀ of the host in our DFT code (15 atoms): 16 s on 16 vCPUs (AMD EPYC).", "G₀W₀ of a doped supercell in our DFT code, 3 runs (121 atoms): 32 to 35 s each on 16 vCPUs (AMD EPYC)."]}